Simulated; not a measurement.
{"material": "YAu on BAs(110)", "family": "metallic compounds on III–V and II–VI semiconductors", "design": {"semiconductor": "BAs", "face": "(110)", "contact": "YAu"}, "name": "YAu on BAs(110)", "semiconductor": "BAs", "semiconductor_face": "(110)", "contact": "YAu", "contact_structure": "relaxed from COD 1510318", "contact_space_group": "Pm-3m", "spin": "none, so any magnetic order is left out", "terminating_element": null, "segregated_element": null, "method": "Periodic cells of alternating semiconductor and contact, each with two interfaces and its own orientation of the contact, which takes the strain. The learned potential PET-MAD chose each cell's endings and arrangement. Our DFT code then relaxed all but the semiconductor's middle in r²SCAN (PAW, 480 eV). A barrier joins r²SCAN's Fermi level to the bulk's HSE06 band edges through the electrostatic potential in that middle, with spin–orbit coupling in the valence edge. It and the interface energy are means of the cell's two interfaces. The interface energy is against the bulk semiconductor and the strained contact, whose strain energy is the learned potential's, at the chemical potentials given, which are in the middle of any range that is left free, and against the pure element for any added atoms. That with no reservoir has each cell at the potentials that favour it least, of those that the two crystals allow. A relaxation has settled once its forces are under 0.12 eV/Å and the next step promises under 0.03 eV, or once they are under 0.35 eV/Å and two steps have gained under 0.03 eV.", "check_against_measurements": {"summary": "This method failed its comparison with measurements on such contacts. Against 47 published barriers of cleanly laid contacts on III–V crystals, nearly all pure metals and two on an antimony-covered face, it was 0.30 eV off (root mean square), and 0.19 eV too low on average. The difference between two contacts on one crystal was 0.22 eV off, which is worse than the 0.17 eV of predicting none, though the difference between two semiconductors under one metal did beat that. These compounds, the ordered alloys and interface energies are unchecked. So these values are this method's, and aren't known to be a real contact's.", "properties": {}}, "notes": ["arsenic's chemical potential is against its layers as r²SCAN relaxed them, which lie much further apart than in grey arsenic", "every interface is clean and at 0 K; the search lets the outer 3 to 4 Å of each crystal mix, which for a reactive metal can take up most or all of the contact, as that may be only 11 Å thick", "the search is short and can miss the lowest arrangement, and the barriers have no image lowering or band bending", "the k-mesh is shifted to leave out the zone's centre, so states at a band's very edge aren't sampled; a negative barrier means that the Fermi level lies in the band, and its size is rough", "VASP supplied the band edges' small steps from the k-mesh to the true extrema, and the spin–orbit shift"], "caution": "Some of these results are doubtful; see the notes after them.", "electron_barrier_eV": 1.44, "hole_barrier_eV": 0.32, "hse06_band_gap_eV": 1.76, "interface_energy_J_per_m2": -1.19, "interface_energy_with_no_reservoir_J_per_m2": -0.16, "values_are": "means over the cells", "cells_without_a_result": 0, "barrier_standard_error_eV": 0.14, "barrier_standard_error_is": "from the 0.14 eV by which such a contact's cells usually scatter", "chemical_potentials_against_the_elements_eV": {"B": -0.1, "As": -0.1, "Y": -0.94, "Au": -0.94}, "cells": [{"contact_face": "(110)", "contact_strains_percent": [-5.6, -5.6], "area_angstrom2": 32.4, "formula": "As29Au11B25Y15", "electron_barrier_eV": 1.44, "hole_barrier_eV": 0.32, "interface_energy_J_per_m2": -1.19, "k_mesh": [6, 6, 1], "largest_force_eV_per_angstrom": 0.115, "relaxation_settled": true, "thickest_mixed_layer_angstrom": 2.7, "contact_atoms": 26, "contact_atoms_over_3.6_angstrom_from_the_semiconductors": 14, "structure_from_the_learned_potential": {"lattice_angstrom": [[3.384, 4.786, 0.0], [-3.384, 4.786, 0.0], [-0.547, 0.527, 42.822]], "species": ["Au", "Y", "Y", "Au", "Au", "Y", "Y", "Au", "As", "Y", "Y", "As", "B", "B", "As", "As", "As", "B", "As", "B", "B", "As", "B", "As", "B", "As", "B", "As", "B", "As", "B", "As", "B", "As", "B", "As", "B", "As", "B", "As", "B", "As", "B", "As", "B", "As", "B", "As", "As", "B", "B", "As", "B", "As", "As", "B", "As", "B", "B", "As", "As", "As", "B", "Y", "Y", "Y", "As", "Au", "Y", "Y", "Au", "Au", "Y", "Y", "Au", "Au", "Y", "Y", "Au", "Au"], "cartesian_positions_angstrom": [[0.235, 3.62, -17.014], [-1.812, 5.68, -16.869], [1.613, 6.383, -16.253], [-0.414, 8.456, -16.082], [-0.468, 6.016, -14.192], [0.828, 3.268, -14.049], [-2.526, 4.151, -13.363], [2.124, 6.265, -13.126], [1.918, 3.989, -11.529], [-0.146, 5.974, -10.864], [-0.17, 2.397, -10.384], [-2.646, 4.084, -10.323], [-0.087, 4.693, -8.529], [-3.299, 4.83, -8.449], [1.634, 5.873, -8.46], [-1.654, 6.095, -8.381], [-0.03, 3.573, -6.812], [1.683, 7.134, -6.771], [0.035, 8.38, -6.775], [1.713, 2.454, -6.714], [-3.368, 4.796, -5.081], [-1.686, 6.004, -5.062], [-0.011, 4.786, -5.087], [1.692, 5.97, -5.072], [-1.692, 7.18, -3.384], [0.0, 8.376, -3.384], [-1.692, 2.393, -3.384], [0.0, 3.59, -3.384], [-3.384, 4.786, -1.692], [-1.692, 5.983, -1.692], [0.0, 4.786, -1.692], [1.692, 5.983, -1.692], [1.692, 2.393, 0.0], [0.0, 8.376, 0.0], [-1.692, 2.393, 0.0], [0.0, 3.59, 0.0], [-3.384, 4.786, 1.692], [-1.692, 5.983, 1.692], [0.0, 4.786, 1.692], [1.692, 5.983, 1.692], [-1.692, 7.18, 3.384], [0.0, 8.376, 3.384], [-1.692, 2.393, 3.384], [0.0, 3.59, 3.384], [-3.387, 4.782, 5.091], [-1.694, 5.984, 5.079], [-0.004, 4.786, 5.058], [1.688, 5.982, 5.081], [-0.008, 3.593, 6.728], [-1.693, 2.388, 6.781], [1.68, 2.395, 6.774], [-0.004, 8.371, 6.8], [-0.013, 4.797, 8.384], [1.684, 5.965, 8.474], [-1.694, 5.979, 8.464], [-0.0, -0.001, 8.507], [-0.018, 3.619, 10.012], [-1.686, 2.385, 10.164], [1.666, 2.434, 10.129], [0.007, 8.376, 10.248], [1.786, 6.067, 11.995], [-1.872, 6.197, 11.961], [0.028, 9.499, 12.026], [-0.19, 4.006, 12.712], [-0.044, 7.354, 13.789], [0.032, 1.144, 14.559], [-1.458, 3.843, 15.385], [1.257, 4.023, 15.311], [-0.182, 8.345, 17.51], [-0.226, 4.374, 18.002], [1.834, 6.251, 17.142], [-2.304, 6.462, 18.206], [-0.942, 6.818, 20.868], [-0.994, 1.353, 20.237], [-2.329, 4.073, 20.166], [0.415, 4.108, 21.01], [-1.646, 3.761, 23.141], [-1.615, 9.241, 23.696], [-0.264, 6.527, 23.874], [-3.009, 6.472, 22.931]]}, "structure_relaxed_in_r2scan": {"lattice_angstrom": [[3.384, 4.786, 0.0], [-3.384, 4.786, 0.0], [-0.522, 0.721, 42.821]], "species": ["Au", "Y", "Y", "Au", "Au", "Y", "Y", "Au", "As", "Y", "Y", "As", "B", "B", "As", "As", "As", "B", "As", "B", "B", "As", "B", "As", "B", "As", "B", "As", "B", "As", "B", "As", "B", "As", "B", "As", "B", "As", "B", "As", "B", "As", "B", "As", "B", "As", "B", "As", "As", "B", "B", "As", "B", "As", "As", "B", "As", "B", "B", "As", "As", "As", "B", "Y", "Y", "Y", "As", "Au", "Y", "Y", "Au", "Au", "Y", "Y", "Au", "Au", "Y", "Y", "Au", "Au"], "cartesian_positions_angstrom": [[0.241, 3.593, -17.033], [-1.823, 5.667, -16.85], [1.594, 6.387, -16.275], [-0.433, 8.483, -16.047], [-0.482, 6.036, -14.183], [0.802, 3.307, -14.059], [-2.53, 4.173, -13.306], [2.115, 6.304, -13.151], [1.914, 4.017, -11.542], [-0.11, 6.024, -10.85], [-0.137, 2.39, -10.333], [-2.647, 4.102, -10.326], [-0.085, 4.69, -8.52], [-3.305, 4.838, -8.445], [1.631, 5.864, -8.455], [-1.648, 6.096, -8.366], [-0.029, 3.567, -6.784], [1.682, 7.13, -6.764], [0.034, 8.382, -6.77], [1.712, 2.454, -6.698], [-3.366, 4.795, -5.08], [-1.684, 6.002, -5.056], [-0.013, 4.78, -5.082], [1.688, 5.965, -5.072], [-1.692, 7.18, -3.384], [0.0, 8.376, -3.384], [-1.692, 2.393, -3.384], [0.0, 3.59, -3.384], [-3.384, 4.786, -1.692], [-1.692, 5.983, -1.692], [0.0, 4.786, -1.692], [1.692, 5.983, -1.692], [1.692, 2.393, 0.0], [0.0, 8.376, 0.0], [-1.692, 2.393, 0.0], [0.0, 3.59, 0.0], [-3.384, 4.786, 1.692], [-1.692, 5.983, 1.692], [0.0, 4.786, 1.692], [1.692, 5.983, 1.692], [-1.692, 7.18, 3.384], [0.0, 8.376, 3.384], [-1.692, 2.393, 3.384], [0.0, 3.59, 3.384], [-3.38, 4.78, 5.087], [-1.687, 5.983, 5.076], [0.0, 4.78, 5.056], [1.692, 5.978, 5.078], [0.0, 3.582, 6.727], [-1.686, 2.378, 6.776], [1.695, 2.391, 6.769], [0.01, 8.37, 6.791], [-0.005, 4.782, 8.37], [1.694, 5.952, 8.468], [-1.676, 5.977, 8.456], [0.019, -0.013, 8.499], [0.004, 3.599, 10.017], [-1.668, 2.342, 10.17], [1.694, 2.425, 10.122], [0.039, 8.371, 10.224], [1.737, 5.934, 12.002], [-1.886, 6.258, 11.974], [0.092, 9.475, 12.041], [-0.39, 3.985, 12.657], [-0.048, 7.307, 13.838], [-0.002, 1.118, 14.525], [-1.478, 3.829, 15.39], [1.204, 3.931, 15.286], [-0.207, 8.377, 17.474], [-0.237, 4.4, 17.979], [1.805, 6.256, 17.106], [-2.318, 6.492, 18.149], [-0.944, 6.857, 20.81], [-0.998, 1.383, 20.211], [-2.322, 4.092, 20.132], [0.4, 4.152, 21.008], [-1.63, 3.822, 23.142], [-1.592, 9.315, 23.661], [-0.265, 6.601, 23.849], [-2.98, 6.516, 22.885]]}}], "notes_on_the_results": {"notes": ["in cell 1 the two interfaces together are rich in the semiconductor's anions, as the search could choose among a face's endings and add atoms; a real contact with fewer to draw on could have another barrier", "in its cell the two crystals have mixed, so the interface isn't abrupt: the barrier there is that of the mixed layer found, and not of the contact's own crystal and face, and the interface energy includes the heat of that reaction, as far as this thin cell and short search let it go", "the search could add or remove atoms at the chemical potentials given, as if from a reservoir, and the interface energy includes what that gained; had the two crystals been their only source, with pure elements left over, the same cells would give −0.16 J/m², or less if those elements reacted in turn"]}, "run_times": ["structure search with the learned potential PET-MAD, 2 runs (80 to 103 atoms): 663 to 883 s each on 16 vCPUs (AMD EPYC).", "r²SCAN relaxation in our DFT code (80 atoms): 43 s on 16 vCPUs (AMD EPYC).", "r²SCAN single point in our DFT code (80 atoms): 539 s on 16 vCPUs (Intel Xeon)."]}